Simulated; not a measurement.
{"formula": "CaZnGe2N4", "space_group": "I-4", "property": "orbital make-up of the electronic states", "method": {"name": "r²SCAN, with Löwdin's projections of the states", "program": "our DFT code", "known_error": "In our tests on 61 crystals, our DFT code and VASP agreed within 0.05 eV on a centre and 1 point on a share nine times in ten, but another choice of orbitals often changes a share by 10 to 60% of itself, and typically moves a centre by 0.1 eV, or by 0.3 for an early metal's d and 0.7 for a metal's p."}, "notes": ["Our DFT code projects the states on free atoms' orbitals, made orthogonal by Löwdin's method, and our own script averages over energy, so counts and shares are approximate.", "A shell's centre is the mean energy of the middle 80% of its filled states, over all its element's atoms, and its marks are the means around their 10% and 90% points. Its count includes its share of the bonds, so a formally empty shell has one too.", "What a shell has below the lowest energy that is counted, as in the 2s bands of N, O and F, is left out, so its count can be short.", "In our tests against measurement (in arXiv:1505.05245 and arXiv:2007.11150), r²SCAN put the d states of Zn and Cd 1.6 to 3.2 eV too high.", "Energies are from the valence-band top, and states are counted down to −12 eV, or −17 for Zn 3d and Ge 4s. A shell may have gaps between its marks, so its centre is a mean and needn't be a level. Weight in a distant band can pull a mark far out, and the centre too.", "The shares of the highest filled and the lowest empty state are means over any states that are degenerate with them. Those within 0.3 eV can differ, since a flatter band nearby can outweigh that state.", "The empty d shell of Ca is projected on for the shares, and not for the counts.", "The d shell of Ca is wide enough to take in part of the neighbours' states, so its weight in the filled states can be too high.", "The remaining notes are on the crystal's structure and ground state.", "The gap in r²SCAN is typically 20 to 30% too narrow, by our tests."], "caution": "Some of these results are doubtful; see the notes after them.", "values": {"filled_shells": {"Zn 3d": {"electrons_per_atom": 10.0, "centre_eV": -5.57, "lower_mark_eV": -6.0, "upper_mark_eV": -4.3}, "Ge 4s": {"electrons_per_atom": 1.0, "centre_eV": -10.38, "lower_mark_eV": -16.0, "upper_mark_eV": -5.1}, "Ge 4p": {"electrons_per_atom": 1.2, "centre_eV": -3.94, "lower_mark_eV": -6.5, "upper_mark_eV": -1.7}, "N 2p": {"electrons_per_atom": 4.5, "centre_eV": -2.38, "lower_mark_eV": -6.2, "upper_mark_eV": -0.3}}, "shares_within_0.3_eV_of_the_valence_band_top_percent": {"N 2p": 88, "Zn 3d": 4, "Ca 3d": 3, "Ge 4p": 1, "the rest": 4}, "shares_within_0.3_eV_of_the_conduction_band_bottom_percent": {"Ge 4s": 12, "N 2p": 7, "Ca 3d": 1, "the rest": 78}, "shares_of_the_highest_filled_state_percent": {"N 2p": 90, "Zn 3d": 3, "Ca 3d": 2, "Ge 4p": 1, "the rest": 4}, "shares_of_the_lowest_empty_state_percent": {"Ge 4s": 13, "N 2p": 2, "Ca 3d": 1, "the rest": 84}}, "structure": {"cell": {"a": 4.967, "c": 8.058}, "sites": [["Ca", "2a", 0, 0, 0], ["Zn", "2c", 0, 0.5, 0.25], ["Ge", "2b", 0, 0, 0.5], ["Ge", "2d", 0, 0.5, 0.75], ["N", "8g", 0.192, 0.2313, 0.6361]], "relaxed_in": "r²SCAN", "starting_structure": "a calculated one from the Open Quantum Materials Database"}, "ground_state": {"method": "r²SCAN", "program": "our DFT code", "energy_above_hull_meV_per_atom": 83, "magnetic_order": "none"}, "notes_on_the_results": {"notes": ["The rest of the states lies in shells that aren't named, such as most elements' outer s, or in no orbital, as between the atoms. At the conduction-band bottom it is so large that the named shells are a poor description. Most metals' empty p shells aren't projected on, so their neighbours' counts and shares take in part of that weight."]}, "run_times": {"this_property": ["Our DFT code, r²SCAN single point with density of states, 2 runs (8 atoms, 6×6×6 k-mesh, 14×14×14 k-mesh for the density of states): 17 to 18 s each on 16 vCPUs (AMD EPYC).", "Of these, the runs added for the analysis of the shells (methods run: r²SCAN) used 4.8 vCPU-minutes.", "Of these, the runs added for the analysis of the band edges (methods run: r²SCAN) used 4.5 vCPU-minutes.", "A calculation may also rest on runs that weren't added for it."]}}